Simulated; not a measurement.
{"material": "amorphous Sb₃₉Se₆₁", "family": "infrared chalcogenide glasses", "design": {"base": "Se", "second": "Sb", "second_percent": 39, "third": null, "third_percent": 0, "fourth": null, "fourth_percent": 0}, "nominal_atomic_percent": {"Sb": 39.0, "Se": 61.0}, "method": "One cell of this glass, which learned potentials quenched from the melt and DFT then relaxed. One cell's values scatter about the glass's. The melts were cooled under a load, which was chosen to bring six trial glasses near their measured densities. So fast a quench leaves more disorder than a real glass has, and the composition may really crystallise or unmix. VASP then calculated the cells in r²SCAN+rVV10 at one k-point, without spin. A learned potential proposes how the ions follow a strain or a field, and directions in which it slides are pinned. That can leave one cell's modulus a fifth too high. The moduli are Voigt's averages, an upper bound. Neighbours are counted within 0.4 Å of the sum of their covalent radii but not across four-membered rings, and their means are over the atoms. The mean bond length averages each kind of bond's median. The formation energy is from the elements' crystals and molecules, with no correction. The electrons' responses are plain r²SCAN's. The spectrum is of independent electrons on a finer mesh, with the empty bands raised by HSE06's shift. Tauc's line is fitted where α is 100,000 to 400,000 per cm. The index is at 1550 nm, from that spectrum alone. The index leaves out the defects' absorption, below the Tauc gap or under 0.25 eV in r²SCAN. A nearly gapless cell's index can be a fifth from the others'.", "check_against_measurements": {"summary": "Against measurements on chalcogenide films and glasses, this method's mean error, and its root-mean-square error in a change, were: density 3% low and 4% (32 cases, and 1 with no value); Young's modulus 14% low and 20% (32 cases); index 7% high and 11% (18 cases); dielectric constant κ 4% high and 24% (8 cases, and 2 with no value); Tauc gap 22% low and 29% (27 cases). Over amorphous materials of all sorts, they were 1% high and 2% for 50 bond lengths, and 1% high and 13% for 53 coordination numbers. Between like materials the Tauc gap did no better than predicting no change. There were too few cases to judge dielectric constant κ. No formation energy or thermal conductivity was compared.", "properties": {"density": {"bar": "met", "least_change_taken_as_resolved": "10%"}, "Young's modulus": {"bar": "missed, with an error in a change of 20%, against a bar of 13% and 44% for predicting no change", "least_change_taken_as_resolved": "22%"}, "refractive index": {"bar": "missed, with an error in a change of 11%, against a bar of 3.5% and 22% for predicting no change", "least_change_taken_as_resolved": "13%"}, "mean bond length": {"bar": "missed, with an error in a change of 2.7% among films, against a bar of 2% and 22% for predicting no change", "least_change_taken_as_resolved": "4%"}, "mean coordination number": {"bar": "missed, with an error in a change of 13% (15% among films), against a bar of 10% and 69% for predicting no change", "least_change_taken_as_resolved": "17%"}}, "failed": {"Tauc gap, between like materials": "an error in a change of 29%, against a bar of 9% and 24% for predicting no change"}}, "atoms_in_the_cell": {"Sb": 40, "Se": 62}, "density_g_per_cm3": 5.255, "youngs_modulus_gpa": 19.64, "mean_bond_length_angstrom": 2.668, "formation_energy_ev_per_atom": -0.181, "bulk_modulus_gpa": 17.218, "shear_modulus_gpa": 7.497, "failures": ["It gave no response to a field. Its gap in r²SCAN is under 0.25 eV, which is too narrow for a finite field."], "structure_from_the_learned_potential": {"cubic_cell_side_angstrom": 14.473, "positions_angstrom": {"Sb": [[7.908, 1.743, 14.241], [11.551, 5.485, 12.964], [11.691, 14.09, 8.197], [0.035, 13.22, 10.735], [11.729, 8.181, 2.357], [11.353, 2.29, 0.765], [4.149, 1.441, 8.865], [5.939, 7.874, 9.102], [3.284, 3.878, 5.798], [2.041, 10.736, 2.99], [5.759, 8.767, 2.306], [9.458, 1.934, 5.413], [1.633, 6.818, 3.293], [0.432, 3.961, 1.6], [2.149, 12.187, 13.841], [10.904, 13.556, 2.386], [7.038, 14.003, 3.201], [0.311, 9.499, 10.332], [7.268, 4.11, 7.821], [3.009, 0.322, 4.197], [11.951, 8.029, 8.09], [6.038, 8.292, 12.82], [8.884, 10.32, 0.009], [4.421, 7.598, 6.011], [0.715, 1.038, 7.625], [9.001, 9.939, 10.715], [4.222, 1.706, 1.056], [13.145, 11.643, 5.026], [11.346, 4.251, 7.538], [4.574, 3.154, 11.87], [5.261, 13.271, 11.959], [12.814, 10.986, 13.75], [3.154, 5.858, 14.372], [8.617, 7.662, 5.781], [11.087, 2.487, 10.846], [2.651, 6.537, 10.499], [8.917, 5.526, 1.715], [8.415, 14.259, 10.213], [5.13, 11.695, 5.813], [9.196, 11.786, 5.734]], "Se": [[6.226, 6.791, 0.654], [2.221, 4.057, 12.658], [11.315, 13.629, 5.073], [13.073, 0.904, 1.98], [9.103, 4.852, 13.655], [7.45, 13.687, 6.013], [2.974, 14.107, 7.436], [0.133, 9.002, 3.577], [7.09, 9.91, 6.457], [5.404, 6.523, 3.918], [5.023, 12.124, 3.3], [13.983, 12.916, 7.702], [7.455, 1.793, 11.667], [10.2, 0.275, 13.968], [12.043, 8.525, 14.282], [2.989, 10.053, 5.362], [8.844, 8.231, 12.758], [9.052, 8.148, 2.159], [2.272, 3.387, 8.176], [11.866, 2.899, 5.355], [11.978, 14.024, 10.823], [12.969, 2.87, 9.065], [3.131, 8.007, 12.599], [9.285, 1.707, 8.646], [2.96, 4.079, 2.202], [12.254, 11.192, 2.465], [5.758, 2.038, 6.929], [6.314, 14.231, 0.481], [1.042, 1.067, 10.265], [1.356, 2.272, 4.76], [5.784, 3.836, 14.014], [3.171, 11.781, 11.426], [12.444, 10.307, 11.177], [10.95, 8.898, 5.791], [2.196, 0.164, 1.719], [10.056, 12.026, 8.312], [3.362, 8.858, 1.375], [14.127, 9.406, 7.778], [0.724, 10.005, 13.939], [14.136, 5.191, 3.785], [8.655, 11.924, 2.728], [9.143, 1.572, 2.839], [0.06, 6.965, 10.761], [3.625, 0.777, 12.548], [0.596, 6.341, 0.432], [5.039, 5.495, 7.691], [6.332, 10.615, 0.081], [3.331, 8.609, 9.012], [9.251, 11.949, 12.331], [0.564, 12.996, 4.016], [11.518, 5.495, 1.956], [0.114, 13.731, 13.339], [13.143, 6.006, 7.017], [5.157, 1.859, 3.579], [12.819, 3.138, 13.057], [6.403, 10.162, 10.545], [8.111, 4.234, 5.361], [6.143, 6.198, 11.074], [5.968, 13.605, 9.375], [8.769, 6.929, 8.208], [2.054, 6.378, 5.983], [10.501, 5.098, 10.581]]}}, "structure_relaxed_by_dft": {"cubic_cell_side_angstrom": 14.56, "positions_angstrom": {"Sb": [[7.925, 1.724, 14.281], [11.668, 5.487, 13.037], [11.631, 14.334, 8.213], [0.015, 13.386, 10.721], [11.786, 8.166, 2.349], [11.446, 2.276, 0.731], [4.181, 1.414, 8.856], [6.018, 8.092, 9.111], [3.487, 3.93, 5.904], [2.007, 10.758, 3.016], [5.744, 8.79, 2.419], [9.344, 2.063, 5.407], [1.715, 6.868, 3.214], [0.559, 3.948, 1.603], [2.099, 12.227, 13.81], [11.022, 13.481, 2.333], [7.099, 14.032, 3.205], [0.357, 9.652, 10.367], [7.406, 4.342, 7.836], [3.127, 0.242, 4.227], [12.019, 8.053, 8.185], [6.069, 8.281, 12.977], [8.99, 10.217, 0.093], [4.35, 7.707, 6.102], [0.751, 1.09, 7.621], [9.016, 9.975, 10.913], [4.429, 1.622, 1.002], [13.265, 11.891, 5.129], [11.324, 4.274, 7.479], [4.288, 3.148, 11.814], [5.183, 13.424, 12.027], [12.854, 11.041, 13.744], [3.377, 5.712, 14.466], [8.674, 7.77, 5.816], [11.046, 2.493, 10.91], [2.864, 6.682, 10.635], [9.098, 5.414, 1.829], [8.404, 14.222, 10.372], [5.197, 11.823, 5.869], [9.278, 11.843, 5.765]], "Se": [[6.241, 6.82, 0.732], [2.06, 4.183, 12.697], [11.371, 13.795, 4.982], [13.116, 0.732, 1.859], [9.248, 4.867, 13.833], [7.485, 13.786, 5.894], [2.94, 14.141, 7.454], [0.174, 8.985, 3.655], [7.158, 10.063, 6.517], [5.377, 6.614, 3.972], [5.09, 12.209, 3.329], [13.946, 13.117, 7.696], [7.118, 1.547, 11.834], [10.161, 0.458, 13.868], [11.974, 8.581, 14.333], [3.059, 10.182, 5.401], [8.832, 8.175, 12.9], [9.095, 8.042, 2.269], [2.374, 3.415, 8.229], [11.777, 2.962, 5.258], [12.014, 14.158, 10.836], [12.827, 2.726, 8.968], [3.375, 8.239, 12.71], [9.243, 1.637, 8.898], [3.168, 4.092, 2.101], [12.4, 11.261, 2.518], [5.816, 2.145, 6.994], [6.509, 14.149, 0.533], [1.025, 1.15, 10.28], [1.654, 2.336, 4.739], [5.648, 4.14, 13.72], [3.057, 11.993, 11.368], [12.54, 10.4, 11.171], [11.015, 8.952, 5.871], [2.401, 0.195, 1.681], [9.891, 12.266, 8.404], [3.372, 8.959, 1.411], [14.193, 9.413, 7.85], [0.679, 10.039, 13.962], [14.419, 5.109, 3.823], [8.625, 11.906, 2.808], [9.064, 1.441, 2.889], [0.303, 7.163, 11.041], [3.509, 0.793, 12.774], [0.696, 6.345, 0.549], [5.15, 5.646, 7.879], [6.345, 10.488, 14.549], [3.385, 8.681, 8.99], [9.461, 11.888, 12.573], [0.591, 13.158, 3.997], [11.661, 5.479, 2.194], [0.025, 13.756, 13.346], [13.173, 6.014, 7.098], [5.427, 1.683, 3.58], [12.916, 3.127, 13.227], [6.356, 10.176, 10.956], [8.068, 4.406, 5.299], [6.163, 6.375, 11.075], [5.974, 13.612, 9.463], [8.817, 6.922, 8.213], [2.1, 6.366, 6.019], [10.625, 5.161, 10.669]]}}, "run_times": ["melt and quench on a learned NEP in LAMMPS, and an anneal on PET-MAD-S 1.6, 6 runs (98 to 102 atoms): 840 to 1,170 s each on 4 vCPUs (AMD EPYC).", "r²SCAN+rVV10 relaxation in VASP, 5 runs (98 to 102 atoms): 465 to 1,906 s each on 16 vCPUs (AMD EPYC).", "r²SCAN response to a field in VASP, 2 runs (98 to 102 atoms): 1,559 to 2,605 s each on 16 vCPUs (AMD EPYC, Intel Xeon).", "r²SCAN+rVV10 force constants in VASP, 2 runs (98 to 102 atoms): 372 to 400 s each on 16 vCPUs (AMD EPYC, Intel Xeon).", "r²SCAN+rVV10 elastic constants in VASP, 5 runs (98 to 102 atoms): 794 to 1,509 s each on 16 vCPUs (AMD EPYC).", "HSE06 levels in VASP, 4 runs (98 to 102 atoms): 148 to 267 s each on 16 vCPUs (AMD EPYC).", "r²SCAN optical spectrum in VASP, 4 runs (98 to 102 atoms): 408 to 550 s each on 16 vCPUs (AMD EPYC).", "r²SCAN response to a field in VASP, with no result, 2 runs: 113 to 163 s each on 16 vCPUs (AMD EPYC)."]}